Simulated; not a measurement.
{"formula": "MgGeN2", "space_group": "I-42d", "property": "phonon spectrum", "method": {"name": "harmonic phonons by finite displacements in r²SCAN", "program": "The DFT code for the forces and phonopy 4.13 for the interpolation, with our own scripts for the force constants and sums", "known_error": "In our tests of r²SCAN on insulators without moments, the highest optical frequency at Γ, without any longitudinal shift, was typically 1.3% from the measured one (91 crystals) and the entropy at 298 K 1.2% (62), with nine in ten within about 6 and 4%, but one soft polar mode was 30% too low."}, "notes": ["The force constants are from frozen waves at 10 distinct wavevectors, on a superlattice that is at least 13 Å across.", "The LO–TO splitting is from Born charges and ε∞ found by perturbation theory with r²SCAN.", "The optical frequencies at Γ are without the shift of the longitudinal modes.", "The sums over the modes are given whether or not the crystal survives to each temperature, and leave out anharmonicity and thermal expansion.", "An instability between the calculated wavevectors could be missed, as could a weak one to a uniform strain.", "The Debye temperature is that of a Debye spectrum with the same mean frequency, and can lie far from the usual one, which rests on the sound waves.", "The dispersion's lines are in the reciprocal axes of the conventional cell, and run from Γ up to the wave that doubles the primitive cell. A point with * is interpolated, which is least sure for the lowest branches, and can make a real mode imaginary. At ζ = 0 the longitudinal modes have their shift for that direction.", "Wavevectors q are in the reciprocal axes of the conventional cell.", "The remaining notes are on the crystal's structure and ground state.", "The gap in r²SCAN is typically 20 to 30% too narrow, by our tests."], "values": {"has_imaginary_modes": false, "highest_frequency_cm-1": 818, "optical_frequencies_at_gamma_cm-1": [259, 259, 270, 284, 316, 316, 370, 370, 400, 495, 495, 498, 529, 604, 604, 604, 669, 708, 708, 717, 756], "highest_longitudinal_frequency_at_gamma_cm-1": 818, "frequencies_at_zone_boundary_cm-1": {"q = (1/2, 0, 1/2)": [131, 165, 190, 214, 228, 240, 268, 315, 316, 352, 369, 371, 481, 506, 511, 529, 596, 635, 652, 681, 703, 718, 768, 790], "q = (1/2, 1/2, 0)": [145, 145, 176, 176, 201, 201, 263, 263, 348, 348, 424, 424, 501, 501, 516, 516, 601, 601, 650, 650, 711, 711, 768, 768], "q = (0, 0, 1)": [176, 176, 201, 201, 234, 234, 242, 242, 259, 259, 437, 437, 493, 493, 567, 567, 627, 627, 645, 645, 695, 695, 789, 789]}, "dispersion_cm-1": {"(ζ, 0, 0)": {"ζ = 0": [0, 0, 0, 259, 259, 270, 284, 316, 316, 370, 376, 400, 495, 498, 505, 529, 604, 604, 669, 682, 708, 717, 756, 812], "ζ = 1/4*": [86, 92, 130, 228, 241, 268, 275, 317, 326, 368, 375, 383, 485, 502, 507, 527, 603, 608, 668, 685, 699, 725, 758, 804], "ζ = 1/2": [142, 159, 162, 186, 258, 271, 277, 290, 315, 343, 369, 376, 481, 508, 509, 532, 601, 622, 659, 687, 696, 720, 768, 792], "ζ = 3/4*": [154, 165, 183, 220, 222, 252, 255, 266, 290, 293, 400, 418, 489, 496, 544, 556, 608, 637, 639, 673, 696, 703, 783, 787], "ζ = 1": [176, 176, 201, 201, 234, 234, 242, 242, 259, 259, 437, 437, 493, 493, 567, 567, 627, 627, 645, 645, 695, 695, 789, 789]}, "(ζ, ζ, 0)": {"ζ = 0": [0, 0, 0, 259, 259, 270, 284, 316, 316, 370, 376, 400, 495, 498, 505, 529, 604, 604, 669, 682, 708, 717, 756, 812], "ζ = 1/8*": [52, 72, 99, 246, 258, 259, 270, 314, 325, 372, 379, 391, 490, 497, 509, 528, 604, 604, 669, 679, 710, 718, 757, 807], "ζ = 1/4": [101, 134, 175, 214, 216, 248, 258, 298, 328, 372, 393, 396, 487, 495, 519, 523, 599, 605, 665, 670, 713, 718, 758, 795], "ζ = 3/8*": [139, 153, 186, 186, 209, 218, 229, 306, 313, 366, 414, 416, 495, 496, 513, 525, 596, 604, 655, 657, 712, 715, 761, 780], "ζ = 1/2": [145, 145, 176, 176, 201, 201, 263, 263, 348, 348, 424, 424, 501, 501, 516, 516, 601, 601, 650, 650, 711, 711, 768, 768]}, "(0, 0, ζ)": {"ζ = 0": [0, 0, 0, 259, 259, 270, 284, 316, 316, 370, 370, 400, 495, 495, 529, 604, 604, 604, 608, 669, 708, 708, 756, 818], "ζ = 1/4*": [55, 55, 64, 254, 254, 267, 279, 299, 299, 385, 387, 387, 494, 494, 536, 593, 607, 607, 619, 666, 706, 706, 759, 816], "ζ = 1/2": [106, 106, 127, 240, 240, 258, 265, 272, 272, 350, 412, 412, 494, 494, 550, 581, 614, 614, 630, 659, 703, 703, 767, 810], "ζ = 3/4*": [150, 150, 187, 219, 219, 250, 250, 251, 251, 304, 430, 430, 493, 493, 561, 573, 623, 623, 638, 652, 698, 698, 777, 800], "ζ = 1": [176, 176, 201, 201, 234, 234, 242, 242, 259, 259, 437, 437, 493, 493, 567, 567, 627, 627, 645, 645, 695, 695, 789, 789]}}, "density_of_states": {"bin_width_cm-1": 50, "percent_of_modes": [0, 1, 5, 8, 11, 8, 5, 9, 2, 6, 10, 2, 8, 8, 8, 8, 1]}, "mean_frequency_cm-1": 445, "mean_frequency_by_element_cm-1": {"Mg": 338, "Ge": 279, "N": 582}, "debye_temperature_of_the_mean_frequency_K": 854, "widest_gap_cm-1": 43, "branch_groups": [{"branches": 12, "range_cm-1": [0, 437], "kinetic_energy_percent": {"Ge": 44, "Mg": 42, "N": 14}}, {"branches": 8, "range_cm-1": [480, 687], "kinetic_energy_percent": {"N": 83, "Mg": 11}}, {"branches": 2, "range_cm-1": [695, 726], "kinetic_energy_percent": {"N": 93}}, {"branches": 2, "range_cm-1": [756, 818], "kinetic_energy_percent": {"N": 92}}], "zero_point_energy_meV_per_atom": 82.8, "vibrational_free_energy_meV_per_atom": {"50 K": 83, "100 K": 82, "200 K": 77, "298 K": 65, "600 K": -2, "1000 K": -145}, "vibrational_entropy_J_per_K_mol_atoms": {"50 K": 0.4, "100 K": 2.4, "200 K": 8.2, "298 K": 14.1, "600 K": 28.1, "1000 K": 40.0}, "isochoric_heat_capacity_J_per_K_mol_atoms": {"50 K": 1.2, "100 K": 5.1, "200 K": 12.3, "298 K": 17.0, "600 K": 22.4, "1000 K": 23.9}, "isochoric_specific_heat_at_298_K_J_per_g_K": 0.544, "mean_on_site_force_constant_N_per_m": {"Mg": 184, "Ge": 441, "N": 303}, "rms_displacement_along_one_axis_at_298_K_Å": {"Mg": 0.07, "Ge": 0.056, "N": 0.066}, "rms_displacement_along_one_axis_at_0_K_Å": {"Mg": 0.049, "Ge": 0.033, "N": 0.05}, "rms_displacement_by_axis_at_298_K_Å": {"Mg": {"c": 0.077, "perpendicular to c": 0.067}, "Ge": {"c": 0.057, "perpendicular to c": 0.055}, "N": {"c": 0.07, "perpendicular to c": 0.064}}}, "structure": {"cell": {"a": 4.681, "c": 8.559}, "sites": [["Mg", "4a", 0, 0, 0], ["Ge", "4b", 0, 0, 0.5], ["N", "8d", 0.2889, 0.25, 0.125]], "relaxed_in": "r²SCAN", "starting_structure": "a calculated one from the Alexandria database"}, "ground_state": {"method": "r²SCAN", "program": "dft", "energy_above_hull_meV_per_atom": 27, "magnetic_order": "none"}, "notes_on_the_results": {"notes": ["The zone's boundary is listed only where a wave doubles the cell. The softest mode there has 75% of its kinetic energy on Ge and 18% on N.", "The remaining notes are on the crystal's structure and ground state.", "The crystal lies 27 meV per atom above another structure of this formula, one from the Materials Project in space group Pna2_1."]}, "run_times": {"this_property": ["r²SCAN single point, 9 runs (8 atoms, 256 k-points): 9 to 19 s each on 4 vCPUs (AMD EPYC), summing to 2.4 min.", "r²SCAN single point, 60 runs: from 7 s (16 atoms, 128 k-points) to 41 s (32 atoms, 64 k-points) on 16 vCPUs (AMD EPYC), summing to 17 min.", "r²SCAN DFPT permittivity and Born charges with their ground state (8 atoms, 5×5×5 k-mesh, further k-points of its own for the field's response): 15 s on 4 vCPUs (AMD EPYC).", "phonopy, phonon spectrum and thermal properties from given force constants (8 atoms): 2 s on 4 vCPUs (AMD EPYC).", "phonopy, phonon density of states from given force constants (8 atoms): 2 s on 4 vCPUs (AMD EPYC).", "phonopy, phonon dispersion from given force constants (8 atoms): 1 s on 4 vCPUs (AMD EPYC).", "Together these used 4.7 vCPU-hours."]}}